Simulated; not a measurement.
{"formula": "V2CrGa", "space_group": "P4_2/mmc", "property": "magnetocrystalline anisotropy and orbital moments", "method": {"name": "r²SCAN with spin–orbit coupling, in the projected form, by second variation, summed by tetrahedra, without the spins' canting", "program": "dft", "known_error": "On 20 ferromagnetic metals in our tests, given their measured structures and orders, it had the measured easy direction for 16 and the anisotropy constant within a factor of two for 10, but another order can reverse its sign. r²SCAN has no unique form for spins that can tilt. On 60 random magnets with small cells, in the DFT code but with smearing, older PAW data and coarser k-meshes, the spin–orbit part in its multicollinear form, which we trust less, differed from the projected form's by a median of 21%, and had the other sign for 6."}, "notes": ["In the calculated order, spins are opposed in all of the V–V pairs at 2.33 Å and in all of the Cr–Cr pairs at 2.42 Å. The real crystal's pattern can be another.", "The anisotropy is for 0 K, and includes the dipolar energy. We haven't tested the orbital moments against measurements.", "The remaining notes are on the crystal's structure and ground state.", "r²SCAN puts the magnetic metals Cr, Fe and Co too low in energy beside many of their compounds, so one that has been made can seem unstable, most of all where that element is among its competing phases.", "r²SCAN can give a metal moments that are too large, or that the real one lacks, and can choose the wrong order."], "caution": "The crystal's structure or ground state is in some doubt; see the notes after the results.", "values": {"anisotropy_constant_MJ_per_m3": 0.16, "anisotropy_energy_meV_per_magnetic_atom": 0.019, "easy_axis": "[1 −1 −0.05]", "hard_axis": "[0.02 −0.02 1]", "direction_is_clear_of_the_k_point_error": true, "orbital_moments_μB": {"spins along [1 −1 −0.05]": {"V": -0.018, "Cr": -0.013}, "spins along [110]": {"V": -0.018, "Cr": -0.012}}}, "structure": {"cell": {"a": 4.795, "c": 4.835}, "sites": [["V", "4j", 0.2433, 0, 0], ["Cr", "2f", 0.5, 0.5, 0.25], ["Ga", "2c", 0, 0.5, 0]], "relaxed_in": "r²SCAN", "starting_structure": "a calculated one from the Open Quantum Materials Database"}, "ground_state": {"method": "r²SCAN", "program": "dft", "energy_above_hull_meV_per_atom": 42, "magnetic_order": "antiferromagnetic"}, "notes_on_the_results": {"notes": ["Spin–orbit coupling is added to the collinear state by second variation. In r²SCAN the spin moments within atomic spheres are V ±1.19, Cr ±2.66 μB. The magnetic atoms are taken to be those of V and Cr.", "The easiest direction is [1 −1 −0.05]. Spins along [110] cost 0.0186 meV per magnetic atom more, and along [0.02 −0.02 1], the hardest, 0.0485. The barrier between the first two is K = 0.160 MJ/m³, to within about 0.053 from the k-points and how they are summed. The order has less symmetry than the crystal, and these directions are for one of its domains.", "In meV per magnetic atom, the energy along [110] less that along [1 −1 −0.05] is made of +0.0123 from spin–orbit coupling in second variation with smearing, +0.0024 from removing the smearing and +0.0039 from the dipolar fields between the atoms (without a sample's shape). Half the change in each element's spin–orbit energy is V +0.0009, Cr +0.0105, Ga +0.0009. That splits what two elements cause together equally between them, and would add up to the first part if second order were exact.", "Orbital moments are means over a site's atoms, projected on orthogonalised (Löwdin) atomic orbitals, in second variation, and positive where parallel to the atom's spin.", "The dipolar part is summed over the spin density of the run without spin–orbit coupling. It leaves out each atom's field on itself, taking an atom to be all the points that lie nearest to it. With touching spheres as the atoms, it would be +0.0036 meV per magnetic atom, in place of +0.0039.", "In its projected form, r²SCAN sees the spin density only along the direction that is being tested, so a tilt of the spins away from that direction has no exchange field. Symmetry lets the spins cant when they lie along some of these directions. The projected form leaves out the energy of that canting, which can exceed the whole anisotropy, and reverse its sign.", "The finest k-mesh has 3,240 points. The directions' energies are summed on it by tetrahedra, which have no smearing but converge more slowly with the k-mesh. The density, the spin and orbital moments and the elements' shares have a Gaussian smearing of 0.1 eV. The PAW data and the cutoff, of 528 eV, are the defaults of the DFT code.", "The remaining notes are on the crystal's structure and ground state.", "In its magnetic order, a distortion strains the crystal by up to 0.4% and shifts atoms by up to 0.06 Å, which is averaged out in the structure that is given."]}, "run_times": {"this_property": ["r²SCAN single point (8 atoms, 405 k-points, spin-polarised): 86 s on 4 vCPUs (Intel Xeon).", "NumPy and SciPy, dipolar sum over the spin density: 6 s on 4 vCPUs (Intel Xeon).", "r²SCAN single point with force-theorem magnetic anisotropy, continued from the converged state (8 atoms, 405 k-points, 3,240-point k-mesh for the non-self-consistent bands, spin-polarised): 17 min on 4 vCPUs (Intel Xeon).", "Together these used 74 vCPU-minutes."]}}